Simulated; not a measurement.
{"formula": "Re2NS2Cl11", "space_group": "C2/c", "property": "a calculation that gave no result", "of": {"calculation": "magnetocrystalline anisotropy", "settings": {"functional": "r2SCAN", "self-consistent": false}}, "method": {"name": "magnetocrystalline anisotropy, for the crystal as relaxed in r²SCAN+rVV10", "program": "dft"}, "notes": ["The remaining notes are on the crystal's structure and ground state.", "Without a U, the gap in r²SCAN+rVV10 of a compound with moments on an open d shell can be several times too narrow.", "The magnetic orders were compared without spin–orbit coupling, which is strong on Re, and can change which is lowest.", "r²SCAN+rVV10 can choose the wrong magnetic order, or give one to a crystal that really has none."], "structure": {"cell": {"a": 11.814, "b": 12.625, "c": 11.364, "beta": 107.19}, "sites": [["Re", "8f", 0.0993, 0.1749, 0.2161], ["N", "4e", 0, 0.7072, 0.25], ["S", "8f", 0.0782, 0.326, 0.8791], ["Cl", "4e", 0, 0.0147, 0.25], ["Cl", "8f", 0.0864, 0.2513, 0.4086], ["Cl", "8f", 0.085, 0.4847, 0.8957], ["Cl", "8f", 0.1182, 0.1015, 0.0377], ["Cl", "8f", 0.1926, 0.3282, 0.1851], ["Cl", "8f", 0.226, 0.4004, 0.6699]], "relaxed_in": "r²SCAN+rVV10", "starting_structure": "a measured one from the Crystallography Open Database"}, "ground_state": {"method": "r²SCAN+rVV10", "program": "dft", "energy_above_hull_meV_per_atom": 50, "magnetic_order": "antiferromagnetic"}, "notes_on_the_results": {"notes": ["The anisotropy is not settled, since second variation couldn't be solved, and self-consistent runs alone aren't made for an order of so low a symmetry. The finest k-mesh has 12 points, with a smearing of 0.05 eV."]}, "run_times": {"this_calculation": ["r²SCAN single point with force-theorem magnetic anisotropy, stopped by an error (32 atoms, 12 k-points, spin-polarised): 8.5 min on 16 vCPUs (Intel Xeon).", "r²SCAN single point (32 atoms, 12 k-points, spin-polarised): 46 s on 16 vCPUs (Intel Xeon).", "pymatgen, Ewald sums of magnetic dipoles: 1 s on 4 vCPUs (Intel Xeon).", "Together these used 2.5 vCPU-hours."]}}